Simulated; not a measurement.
{"formula": "RbPuSe4", "space_group": "P4/nbm", "property": "band gap", "method": {"name": "HSE06, without phonons or spin–orbit coupling", "program": "dft", "known_error": "We have no test on such magnets, and in our tests on four magnetic dioxides of actinides HSE06 missed the measured gap by 0.3 eV on average."}, "notes": ["Whether the gap is direct is judged in the zone of the magnetic cell, which is twice as large as the crystal's primitive cell and folds its bands.", "HSE06 with spin–orbit coupling isn't set up here for magnets.", "Spin–orbit coupling, which is left out, splits a partly filled f shell, and may change this gap markedly.", "The remaining notes are on the crystal's structure and ground state.", "A partly filled 5f shell has several states in r²SCAN, and a calculation can end in one that is up to 0.1 eV per atom above the lowest, with another gap and another ranking of the magnetic orders.", "r²SCAN puts the filled 5f levels of plutonium too high and the empty ones too low, so the real gap may be much wider than r²SCAN's.", "The ground state's band edges weren't searched for again with spin–orbit coupling, so its gap with that may be too wide. The ground state's two gaps alone don't show whether spin–orbit coupling has inverted the bands.", "r²SCAN+rVV10 can choose the wrong magnetic order, or give one to a crystal that really has none."], "caution": "The crystal's structure or ground state is in some doubt; see the notes after the results.", "values": {"band_gap_eV": 1.75, "gap_type": "indirect", "least_direct_gap_eV": 1.83, "band_gap_with_spin_orbit_eV": null}, "structure": {"origin_choice": 2, "cell": {"a": 6.322, "c": 8.553}, "sites": [["Rb", "2a", 0.25, 0.25, 0], ["Pu", "2b", 0.25, 0.25, 0.5], ["Se", "8m", 0.1158, 0.8842, 0.296]], "relaxed_in": "r²SCAN+rVV10", "starting_structure": "a calculated one from the Alexandria database"}, "ground_state": {"method": "r²SCAN+rVV10", "program": "dft", "energy_above_hull_meV_per_atom": 11, "band_gap_eV": 0.61, "band_gap_with_spin_orbit_eV": 0.37, "magnetic_order": "antiferromagnetic"}, "notes_on_the_results": {"notes": ["The remaining notes are on the crystal's structure and ground state.", "The ground state's moments on plutonium are the spins alone, without the orbital moments that spin–orbit coupling brings. The real moments on plutonium, and their order, may be quite different, or they may vanish.", "In its magnetic order, a distortion shifts atoms by up to 0.02 Å, which is averaged out in the structure that is given."]}, "run_times": {"this_property": ["HSE06 single point with band energies, 2 runs (24 atoms, 12 k-points, bands at 8 k-points, spin-polarised): 28 to 29 min each on 32 vCPUs.", "PBEsol+U single point, 2 runs (24 atoms, 4 k-points, spin-polarised): 15 s to 5.0 min each on 4 vCPUs (AMD EPYC).", "PBEsol+U search for the lowest filling of the orbitals (24 atoms, 4 k-points, spin-polarised, light settings): 10 min on 4 vCPUs (Intel Xeon).", "Together these used 31 vCPU-hours."]}}